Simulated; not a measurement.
{"property": "binding of a point defect to a dislocation", "host": "Si", "host_structure": "diamond-cubic", "dislocation": "Frank partial of vacancy type", "burgers_vector": "1/3⟨111⟩, 3.14 Å long", "line": "⟨110⟩", "fault_plane": "{111}", "form": "5/7 ring, with every atom fourfold (rings as seen along the line), which in r²SCAN lies 0.07 eV/Å above the lowest form found", "defect": "interstitial Ag", "series": ["Interstitials at the Frank partial of vacancy type in Si, by defect", "Interstitial Ag at the dislocations of Si, by dislocation", "Interstitial Ag at the Frank partial of vacancy type in diamond-cubic elements, by host"], "definition": "The defect's energy in the perfect crystal less that at its best place found at the core, each over the same cell without it, so that a positive value means attraction. The defect is defined by the atoms added and removed, and may take any shape. The main value has the Fermi level at the middle of each method's own gap, and on each side the charge that HSE06 makes stable there, among those found. The cores' own bands keep their filling.", "cell": "A periodic cell of 616 atoms, 15.4 Å long along the line, has two straight dislocations of opposite sign, joined by a ribbon of intrinsic stacking fault. Each lies 16 Å from the nearest other, and the cell was strained to cancel its mean stress, except along the line. One dislocation takes the defect.", "method": "Plane-wave PAW DFT in our DFT code, at 0 K, with no vibrations or spin–orbit coupling. Every run has a cutoff of 330 eV (the middle of its fade, and below the program's default for many elements) and Gaussian smearing of 0.01 eV. r²SCAN relaxed the structures, at its own lattice. The values in HSE06 and a dielectric-dependent r²SCAN hybrid (8.5% exact exchange, which is 1/ε∞ in r²SCAN) are single points on those. Each supercell's energy follows our DFT code's search for lower electronic states, magnetic ones included. The reference is a perfect supercell of 576 atoms with the same length along the line. Forces are under 0.02 eV/Å, at the k-point (¼, ¼, ¼). Charged cells have Kumagai and Oba's correction, with r²SCAN's static permittivity (a mean of 11.7), and the two cells are aligned by the potential at the atoms farthest from the cores. A charge counts only where our own test finds its carriers bound to the defect, and not spread through the cell or along a core. A carrier that only a hybrid's own relaxation would trap is missed.", "search": "At the core the learned potential PET-MAD made 96 relaxations, from unlike hollows and other places and from random leaps. At each charge of the main search another learned potential relaxed 76 starts. In 176 more in all, the interstitial had changed places with a near atom. DFT relaxed 24 structures: the lowest of those, and at other charges its own lowest. The perfect crystal was searched likewise, with 3 in DFT.", "known_errors": "This kind of calculation missed its small check against measurements. In Si, r²SCAN binds neutral O 44% and neutral B 90% more strongly than measured, and neutral Au 53% more weakly, though measurements average over sites. A weaker check of sites, mostly against images of nitride alloys, passed with 9 of 10: in eight cases in GaN, AlN and diamond (four from one experiment) r²SCAN puts the solute on the observed side of the core, as its size alone would, and in GaN it picks the dislocation that gathers more Al, but not the one that gathers more Mg. Binding energies in other hosts, and the charge levels, are unchecked. In 15 repeats, a cell with 1.8 times the atoms changed r²SCAN's binding by 0.025 eV (3%) on average, and by up to 0.08 eV (20%) for a charged dopant in GaAs. In 5, a longer line changed it by 0.016 eV (1%) on average. In 29 random cases, two searches from different seeds, one twice as wide and neither with exchanges of atoms, gave main values within 0.05 eV in 25. For a vacancy and an interstitial in SiC they differed by 0.6 and 0.7 eV (19 and 66%). In 6 cases the energy at some charge differed by over 0.1 eV, so the other charges and the levels are less sure. On 67 bindings in 14 semiconductors, r²SCAN in VASP differed by 0.024 eV (2%) on average, and at most by 0.18 eV (43%), for Cu in InP. That leaves out five in which VASP ended in another spin state, and those in which it gave no value. In 58 tests of r²SCAN, PBEsol and RPBE on small cells, these settings gave forces within 0.5% of those at 600 eV with the default cores.", "charge": {"at_the_core": 0, "in_the_perfect_crystal": 1}, "binding_energy_eV": {"r²SCAN": 1.3, "HSE06": 1.14, "dielectric-dependent r²SCAN hybrid": 1.26}, "agreement": "All find attraction. They span 0.16 eV, or 13% of their mean size.", "by_charge": {"+3": {"r²SCAN at the core": "leaves holes in a band", "r²SCAN in the perfect crystal": "not calculated"}, "+1": {"r²SCAN at the core": "5 Si at 2.44–2.91 Å, 0.0 μB", "r²SCAN in the perfect crystal": "10 Si at 2.50–2.79 Å, 0.0 μB", "binding_eV": {"r²SCAN": 1.26, "HSE06": 1.13}}, "0": {"r²SCAN at the core": "5 Si at 2.45–3.02 Å, 1.0 μB", "r²SCAN in the perfect crystal": "leaves electrons in a band"}, "−1": {"r²SCAN at the core": "4 Si at 2.44–2.53 Å, 0.0 μB, but not stable while the clean core is neutral, so the core itself may hold these carriers", "r²SCAN in the perfect crystal": "not calculated"}, "−3": {"r²SCAN at the core": "leaves electrons in a band", "r²SCAN in the perfect crystal": "not calculated"}}, "charge_levels": {"about": "Transitions between the charges that count, in eV above the perfect crystal's valence edge, so with no shallow, hydrogen-like ones. HSE06 has only the charges that r²SCAN makes stable, or nearly so, in or near its gap, at the core or in the crystal. The core's are given only within the window in which the clean core stays neutral, as judged by the clean array's bands and by opening a bond to trap two carriers.", "r²SCAN": {"crystal's_gap": 0.77, "in_the_perfect_crystal": "none found", "window": [0.15, 0.54], "at_the_core": {"+1/0": 0.34}, "binding_eV_with_the_Fermi_level_at_the_window's_ends": [1.26, 1.46]}, "HSE06": {"crystal's_gap": 1.15, "in_the_perfect_crystal": "none found", "window": [0.17, 0.92], "at_the_core": {"+1/0": 0.57}, "binding_eV_with_the_Fermi_level_at_the_window's_ends": [1.13, 1.48]}}, "by_place": {"about": "r²SCAN's binding at each unlike place that it relaxed, with the charge +1 there and in the perfect crystal.", "columns": ["x from the core's middle (Å)", "y", "the clean site's volume (% over the crystal's)", "nearest atoms", "binding (eV)"], "rows": [[1.6, -1.2, 2.5, "5 Si at 2.44–2.91 Å", 1.26], [0.7, -1.5, 1.1, "4 Si at 2.43–2.84 Å", 1.09], [0.0, -2.1, 1.0, "7 Si at 2.46–3.07 Å", 1.03], [2.2, 1.3, 6.6, "7 Si at 2.42–3.02 Å", 1.03], [1.3, 1.5, 1.5, "5 Si at 2.36–2.92 Å", 0.97], [0.5, 2.0, -0.2, "7 Si at 2.45–2.81 Å", 0.77]]}, "structures_in_r²SCAN": {"about": "Of the main states. Atoms are given in Å from the guest, with z along the line, and at the core y normal to {111}. The crystal's nearest neighbours are 2.36 Å apart. An interstitial's clean site is the six nearest atoms of the clean cell. A Löwdin charge depends on its basis, and suits only a comparison of the two places.", "clean_core": {"period_ang": 3.85, "in_7.70_ang_of_line": {"rings_of_3_4_5_or_7_atoms": {"5": 4, "7": 6}, "atoms_without_their_four_usual_neighbours": {}}, "shortest_and_longest_bonds_ang": {"Si–Si": [2.26, 2.56]}, "least_and_greatest_bond_angle_deg": [85, 134]}, "at_the_core": {"ang_from_the_core's_middle": 2.1, "side": "away from the extra half-plane (stretched)", "clean_site's_Voronoi_volume_percent_over_the_crystal's": 3.7, "electron's_potential_energy_at_the_clean_site_over_the_far_atoms'_eV": -0.26, "nearest_atoms": "5 Si at 2.45–3.02 Å", "host_atoms_that_moved_over_0.3_bonds": 2, "Lowdin_charge_e": 0.69, "moment_added_to_the_cell_muB": 1.0, "guest's_Hirshfeld_moment_muB": 0.08, "atoms": ["Ag 0.00 0.00 0.00", "Si -0.12 -2.40 0.47", "Si 1.15 0.52 2.11", "Si -1.76 1.27 -1.34", "Si 0.74 1.55 -1.93", "Si -0.36 2.31 1.91", "Si 1.04 -2.93 -1.53", "Si -2.22 2.62 0.49", "Si 3.04 0.57 -1.64", "Si -3.37 -0.53 -1.34", "Si -1.66 0.93 3.30", "Si 0.05 0.37 -3.93", "Si 1.12 -3.06 2.34", "Si 3.19 -1.88 -1.57", "Si -0.05 -2.13 -3.49", "Si 3.44 0.45 2.19", "Si 0.21 -0.10 4.14", "Si -2.17 -3.56 0.53"]}, "in_the_perfect_crystal": {"nearest_atoms": "10 Si at 2.50–2.79 Å", "host_atoms_that_moved_over_0.3_bonds": 0, "Lowdin_charge_e": 0.88, "moment_added_to_the_cell_muB": 0.0, "charge_correction_eV": 0.06, "atoms": ["Ag 0.00 0.00 0.00", "Si 1.18 -0.84 -2.03", "Si 0.00 2.50 0.00", "Si -2.35 -0.83 0.00", "Si 1.18 -0.83 2.04", "Si 1.14 1.60 -1.96", "Si -1.13 -1.61 -1.96", "Si -2.27 1.60 0.00", "Si 1.14 1.60 1.97", "Si -1.13 -1.61 1.97", "Si 2.27 -1.61 0.00"]}}, "run_times": ["r²SCAN relaxation of the host alone in the dipole's cell, with a search for lower electronic states, in our DFT code (616 atoms): 462 s on 32 vCPUs (AMD EPYC).", "a search of a defect's sites and shapes, with the learned potential PET-MAD, 2 runs (576 to 616 atoms): 388 to 1,302 s each on 16 vCPUs (AMD EPYC, Intel Xeon).", "r²SCAN relaxation of the defect in the dipole's cell, with a search for lower electronic states, in our DFT code, 24 runs (617 atoms): 38 to 72 s each on one H100.", "relaxations with a learned potential, and not DFT, 13 runs (577 to 617 atoms): 6 to 16 s each on one shared H100.", "r²SCAN relaxation of the host after the guest has left, in the dipole's cell, with a search for lower electronic states, in our DFT code, 6 runs (616 atoms): 31 to 33 s each on one H100.", "HSE06 single point of the defect in the dipole's cell, with a search for lower electronic states, in our DFT code, 3 runs (617 atoms): 59 to 66 s each on one H100.", "HSE06 single point of the host alone in the dipole's cell, with a search for lower electronic states, in our DFT code (616 atoms): 51 s on one H200.", "r²SCAN relaxation of carriers that the clean core traps, in the dipole's cell, with a search for lower electronic states, in our DFT code, 2 runs (616 atoms): 401 to 707 s each on 32 vCPUs (AMD EPYC).", "dielectric-dependent r²SCAN hybrid single point of the defect in the dipole's cell, with a search for lower electronic states, in our DFT code (617 atoms): 80 s on one H100.", "dielectric-dependent r²SCAN hybrid single point of the host alone in the dipole's cell, with a search for lower electronic states, in our DFT code (616 atoms): 67 s on one H200.", "r²SCAN relaxation of the host alone in the perfect supercell, with a search for lower electronic states, in our DFT code (576 atoms): 321 s on 32 vCPUs (AMD EPYC).", "r²SCAN relaxation of the defect in the perfect supercell, with a search for lower electronic states, in our DFT code, 3 runs (577 atoms): 418 to 653 s each on 32 vCPUs (AMD EPYC).", "HSE06 single point of the defect in the perfect supercell, with a search for lower electronic states, in our DFT code (577 atoms): 51 s on one H200.", "HSE06 single point of the host alone in the perfect supercell, with a search for lower electronic states, in our DFT code (576 atoms): 47 s on one H100.", "dielectric-dependent r²SCAN hybrid single point of the defect in the perfect supercell, with a search for lower electronic states, in our DFT code (577 atoms): 65 s on one H200.", "dielectric-dependent r²SCAN hybrid single point of the host alone in the perfect supercell, with a search for lower electronic states, in our DFT code (576 atoms): 56 s on one H200."]}